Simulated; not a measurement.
{"series": "Responses to fields and strains: Fluorite oxides with 4 S on anion sites, in a cell of 32 formula units, stress-free", "what_changes": "the host", "about": "These values are gathered from the members' own records, and the series may have further members that aren't given here. A pair of members is compared in the methods that have both. The methods disagree on it if two put it in opposite orders, each by more than any stated margin, and it's otherwise too close to tell if one is within that margin. Signs are counted likewise. A percentage is null where the mean size is within the margin. Agreement between methods doesn't show that they're right.", "quantities": [{"quantity": "the polar phase's mean static permittivity", "methods_and_checks": ["DFT, for one domain at 0 K, from structures that the learned potential PET-MAD proposed. Each functional has its own relaxations. Against measurements, the static permittivity of stress-free cells in r²SCAN+rVV10 had errors of −31 to +145% (8 values) in HfO2 and its alloys and −11 to +27% (6 values) in ZrO2 and its alloys."], "members": [{"member": "Hf0.5Zr0.5O2", "r²SCAN+rVV10": 25.6, "r²SCAN": 26.3, "PBEsol": 26.6, "LDA": 25.2, "HSE06": 25.2}, {"member": "HfO2", "r²SCAN+rVV10": 24.4, "r²SCAN": 25.0, "PBEsol": 25.5, "LDA": 24.4, "HSE06": 23.8}, {"member": "ZrO2", "r²SCAN+rVV10": 28.6, "r²SCAN": 29.5, "PBEsol": 29.7, "LDA": 28.0, "HSE06": 28.2}], "agreement": {"margin": 0.3, "all methods": {"on_each_member's_sign": {"agree": 3, "disagree": 0}, "on_each_pair's_order": {"agree": 3, "disagree": 0}}, "r²SCAN against r²SCAN+rVV10": {"on_each_member's_sign": {"agree": 3, "disagree": 0}, "on_each_pair's_order": {"agree": 3, "disagree": 0}, "mean_difference": 0.733, "mean_absolute_difference_as_percent_of_the_mean_size": 2.8, "mean_absolute_difference_in_changes_between_members_as_percent_of_their_mean_size": 7.1}, "PBEsol against r²SCAN+rVV10": {"on_each_member's_sign": {"agree": 3, "disagree": 0}, "on_each_pair's_order": {"agree": 3, "disagree": 0}, "mean_difference": 1.07, "mean_absolute_difference_as_percent_of_the_mean_size": 4.1, "mean_absolute_difference_in_changes_between_members_as_percent_of_their_mean_size": 2.4}, "LDA against r²SCAN+rVV10": {"on_each_member's_sign": {"agree": 3, "disagree": 0}, "on_each_pair's_order": {"agree": 3, "disagree": 0}, "mean_difference": -0.333, "mean_absolute_difference_as_percent_of_the_mean_size": 1.3, "mean_absolute_difference_in_changes_between_members_as_percent_of_their_mean_size": 14.3}, "HSE06 against r²SCAN+rVV10": {"on_each_member's_sign": {"agree": 3, "disagree": 0}, "on_each_pair's_order": {"agree": 3, "disagree": 0}, "mean_difference": -0.467, "mean_absolute_difference_as_percent_of_the_mean_size": 1.8, "mean_absolute_difference_in_changes_between_members_as_percent_of_their_mean_size": 4.8}}}, {"quantity": "the polar phase's e33, in C/m²", "methods_and_checks": ["DFT, for one domain at 0 K, from structures that the learned potential PET-MAD proposed. Each functional has its own relaxations. Signs are for an axis along the polarisation, as counted from the fluorite structure. This quantity wasn't checked against measurements in HfO2 or ZrO2."], "members": [{"member": "Hf0.5Zr0.5O2", "r²SCAN+rVV10": -1.83, "r²SCAN": -1.55, "PBEsol": -1.68, "LDA": -2.03, "HSE06": -1.53}, {"member": "HfO2", "r²SCAN+rVV10": -1.78, "r²SCAN": -1.64, "PBEsol": -1.68, "LDA": -1.94, "HSE06": -1.65}, {"member": "ZrO2", "r²SCAN+rVV10": -1.74, "r²SCAN": -1.6, "PBEsol": -1.69, "LDA": -2.04, "HSE06": -1.6}], "agreement": {"margin": 0.015, "all methods": {"on_each_member's_sign": {"agree": 3, "disagree": 0}, "on_each_pair's_order": {"agree": 0, "disagree": 3}}, "r²SCAN against r²SCAN+rVV10": {"on_each_member's_sign": {"agree": 3, "disagree": 0}, "on_each_pair's_order": {"agree": 1, "disagree": 2}, "mean_difference": 0.187, "mean_absolute_difference_as_percent_of_the_mean_size": 10.5, "mean_absolute_difference_in_changes_between_members_as_percent_of_their_mean_size": 155.6}, "PBEsol against r²SCAN+rVV10": {"on_each_member's_sign": {"agree": 3, "disagree": 0}, "on_each_pair's_order": {"agree": 0, "disagree": 0, "too_close_to_tell": 3}, "mean_difference": 0.1, "mean_absolute_difference_as_percent_of_the_mean_size": 5.6, "mean_absolute_difference_in_changes_between_members_as_percent_of_their_mean_size": 111.1}, "LDA against r²SCAN+rVV10": {"on_each_member's_sign": {"agree": 3, "disagree": 0}, "on_each_pair's_order": {"agree": 1, "disagree": 1, "too_close_to_tell": 1}, "mean_difference": -0.22, "mean_absolute_difference_as_percent_of_the_mean_size": 12.3, "mean_absolute_difference_in_changes_between_members_as_percent_of_their_mean_size": 155.6}, "HSE06 against r²SCAN+rVV10": {"on_each_member's_sign": {"agree": 3, "disagree": 0}, "on_each_pair's_order": {"agree": 1, "disagree": 2}, "mean_difference": 0.19, "mean_absolute_difference_as_percent_of_the_mean_size": 10.7, "mean_absolute_difference_in_changes_between_members_as_percent_of_their_mean_size": 188.9}}}, {"quantity": "the polar phase's d33 with its plane clamped, in pm/V", "methods_and_checks": ["DFT, for one domain at 0 K, from structures that the learned potential PET-MAD proposed. Each functional has its own relaxations. Signs are for an axis along the polarisation, as counted from the fluorite structure. This quantity wasn't checked against measurements in HfO2 or ZrO2."], "members": [{"member": "Hf0.5Zr0.5O2", "r²SCAN+rVV10": -5.94, "r²SCAN": -4.89, "PBEsol": -5.6, "LDA": -6.72, "HSE06": -4.62}, {"member": "HfO2", "r²SCAN+rVV10": -5.35, "r²SCAN": -4.87, "PBEsol": -5.33, "LDA": -6.15, "HSE06": -4.82}, {"member": "ZrO2", "r²SCAN+rVV10": -5.55, "r²SCAN": -5.12, "PBEsol": -5.74, "LDA": -6.95, "HSE06": -4.94}], "agreement": {"margin": 0.05, "all methods": {"on_each_member's_sign": {"agree": 3, "disagree": 0}, "on_each_pair's_order": {"agree": 1, "disagree": 2}}, "r²SCAN against r²SCAN+rVV10": {"on_each_member's_sign": {"agree": 3, "disagree": 0}, "on_each_pair's_order": {"agree": 1, "disagree": 1, "too_close_to_tell": 1}, "mean_difference": 0.653, "mean_absolute_difference_as_percent_of_the_mean_size": 11.6, "mean_absolute_difference_in_changes_between_members_as_percent_of_their_mean_size": 105.1}, "PBEsol against r²SCAN+rVV10": {"on_each_member's_sign": {"agree": 3, "disagree": 0}, "on_each_pair's_order": {"agree": 2, "disagree": 1}, "mean_difference": 0.0567, "mean_absolute_difference_as_percent_of_the_mean_size": 3.3, "mean_absolute_difference_in_changes_between_members_as_percent_of_their_mean_size": 89.8}, "LDA against r²SCAN+rVV10": {"on_each_member's_sign": {"agree": 3, "disagree": 0}, "on_each_pair's_order": {"agree": 2, "disagree": 1}, "mean_difference": -0.993, "mean_absolute_difference_as_percent_of_the_mean_size": 17.7, "mean_absolute_difference_in_changes_between_members_as_percent_of_their_mean_size": 105.1}, "HSE06 against r²SCAN+rVV10": {"on_each_member's_sign": {"agree": 3, "disagree": 0}, "on_each_pair's_order": {"agree": 1, "disagree": 2}, "mean_difference": 0.82, "mean_absolute_difference_as_percent_of_the_mean_size": 14.6, "mean_absolute_difference_in_changes_between_members_as_percent_of_their_mean_size": 133.9}}}, {"quantity": "the tetragonal phase's mean static permittivity", "methods_and_checks": ["DFT, for one domain at 0 K, from structures that the learned potential PET-MAD proposed. Each functional has its own relaxations. Against measurements, the static permittivity of stress-free cells in r²SCAN+rVV10 had errors of −31 to +145% (8 values) in HfO2 and its alloys and −11 to +27% (6 values) in ZrO2 and its alloys."], "members": [{"member": "Hf0.5Zr0.5O2", "note": "In every method the tetragonal cell has distorted with the cell's own period, and only 34 to 44% of the Hf and Zr that could have eight bonds keep them. That can halve its permittivity.", "r²SCAN+rVV10": 35.5, "r²SCAN": 40.0, "PBEsol": 36.6, "LDA": 31.6, "HSE06": 43.0}, {"member": "HfO2", "note": "In every method the tetragonal cell has distorted with the cell's own period, and only 25 to 31% of the Hf and Zr that could have eight bonds keep them. That can halve its permittivity. The tetragonal phase's ions don't respond linearly to fields of ±1 MV/cm in r²SCAN+rVV10, so its linear values may hold only for much smaller ones.", "r²SCAN+rVV10": 30.1, "r²SCAN": 30.0, "PBEsol": 38.3, "LDA": 29.7, "HSE06": 30.9}, {"member": "ZrO2", "note": "In every method the tetragonal cell has distorted with the cell's own period, and only 25 to 34% of the Hf and Zr that could have eight bonds keep them. That can halve its permittivity.", "r²SCAN+rVV10": 33.2, "r²SCAN": 34.7, "PBEsol": 34.4, "LDA": 32.1, "HSE06": 33.4}], "agreement": {"margin": 0.3, "all methods": {"on_each_member's_sign": {"agree": 3, "disagree": 0}, "on_each_pair's_order": {"agree": 0, "disagree": 3}}, "r²SCAN against r²SCAN+rVV10": {"on_each_member's_sign": {"agree": 3, "disagree": 0}, "on_each_pair's_order": {"agree": 3, "disagree": 0}, "mean_difference": 1.97, "mean_absolute_difference_as_percent_of_the_mean_size": 6.2, "mean_absolute_difference_in_changes_between_members_as_percent_of_their_mean_size": 85.2}, "PBEsol against r²SCAN+rVV10": {"on_each_member's_sign": {"agree": 3, "disagree": 0}, "on_each_pair's_order": {"agree": 1, "disagree": 2}, "mean_difference": 3.5, "mean_absolute_difference_as_percent_of_the_mean_size": 10.6, "mean_absolute_difference_in_changes_between_members_as_percent_of_their_mean_size": 131.5}, "LDA against r²SCAN+rVV10": {"on_each_member's_sign": {"agree": 3, "disagree": 0}, "on_each_pair's_order": {"agree": 2, "disagree": 1}, "mean_difference": -1.8, "mean_absolute_difference_as_percent_of_the_mean_size": 5.5, "mean_absolute_difference_in_changes_between_members_as_percent_of_their_mean_size": 64.8}, "HSE06 against r²SCAN+rVV10": {"on_each_member's_sign": {"agree": 3, "disagree": 0}, "on_each_pair's_order": {"agree": 3, "disagree": 0}, "mean_difference": 2.83, "mean_absolute_difference_as_percent_of_the_mean_size": 8.6, "mean_absolute_difference_in_changes_between_members_as_percent_of_their_mean_size": 135.2}}}, {"quantity": "the monoclinic phase's mean static permittivity", "methods_and_checks": ["DFT, for one domain at 0 K, from structures that the learned potential PET-MAD proposed. Each functional has its own relaxations. Against measurements, the static permittivity of stress-free cells in r²SCAN+rVV10 had errors of −31 to +145% (8 values) in HfO2 and its alloys and −11 to +27% (6 values) in ZrO2 and its alloys."], "members": [{"member": "Hf0.5Zr0.5O2", "r²SCAN+rVV10": 20.7, "r²SCAN": 21.4, "PBEsol": 21.8, "LDA": 20.6, "HSE06": 20.5}, {"member": "HfO2", "r²SCAN+rVV10": 19.4, "r²SCAN": 20.0, "PBEsol": 20.5, "LDA": 19.5, "HSE06": 19.2}, {"member": "ZrO2", "r²SCAN+rVV10": 22.2, "r²SCAN": 22.9, "PBEsol": 23.3, "LDA": 21.8, "HSE06": 22.0}], "agreement": {"margin": 0.2, "all methods": {"on_each_member's_sign": {"agree": 3, "disagree": 0}, "on_each_pair's_order": {"agree": 3, "disagree": 0}}, "r²SCAN against r²SCAN+rVV10": {"on_each_member's_sign": {"agree": 3, "disagree": 0}, "on_each_pair's_order": {"agree": 3, "disagree": 0}, "mean_difference": 0.667, "mean_absolute_difference_as_percent_of_the_mean_size": 3.2, "mean_absolute_difference_in_changes_between_members_as_percent_of_their_mean_size": 3.6}, "PBEsol against r²SCAN+rVV10": {"on_each_member's_sign": {"agree": 3, "disagree": 0}, "on_each_pair's_order": {"agree": 3, "disagree": 0}, "mean_difference": 1.1, "mean_absolute_difference_as_percent_of_the_mean_size": 5.3, "mean_absolute_difference_in_changes_between_members_as_percent_of_their_mean_size": 0.0}, "LDA against r²SCAN+rVV10": {"on_each_member's_sign": {"agree": 3, "disagree": 0}, "on_each_pair's_order": {"agree": 3, "disagree": 0}, "mean_difference": -0.133, "mean_absolute_difference_as_percent_of_the_mean_size": 1.0, "mean_absolute_difference_in_changes_between_members_as_percent_of_their_mean_size": 17.9}, "HSE06 against r²SCAN+rVV10": {"on_each_member's_sign": {"agree": 3, "disagree": 0}, "on_each_pair's_order": {"agree": 3, "disagree": 0}, "mean_difference": -0.2, "mean_absolute_difference_as_percent_of_the_mean_size": 1.0, "mean_absolute_difference_in_changes_between_members_as_percent_of_their_mean_size": 0.0}}}]}